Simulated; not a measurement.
{"formula": "Pt9ZnIn2", "space_group": "P4/mmm", "property": "plasma frequency and Fermi velocity", "method": {"name": "r²SCAN", "program": "The DFT code and BoltzTraP2 26.3.1", "known_error": "In our tests on 28 metals, its plasma frequencies missed the measured ones by 13% in the median and were mostly too high, most of all in the magnets Fe and FeSn, at 1.7 and 2.6 times the measured."}, "notes": ["BoltzTraP2 interpolated the bands from 4608 irreducible k-points. The sums over the Fermi surface are at 300 K, without spin–orbit coupling. The plasma frequency is Drude's, unscreened. All electrons are taken to have one mean free path λ, which isn't calculated. Correlations that make electrons heavier are left out."], "structure": {"cell": {"a": 3.979, "c": 11.909}, "sites": [["Pt", "1a", 0, 0, 0], ["Pt", "2e", 0, 0.5, 0.5], ["Pt", "2g", 0, 0, 0.3295], ["Pt", "4i", 0, 0.5, 0.1581], ["Zn", "1c", 0.5, 0.5, 0], ["In", "2h", 0.5, 0.5, 0.3288]], "relaxed_in": "r²SCAN", "starting_structure": "a calculated one from the Alexandria database"}, "values": {"plasma_frequency_eV": 4.9, "rms_fermi_velocity_1e5_m_per_s": 4.41, "resistivity_times_mean_free_path_1e-16_ohm_m2": 10.1, "lowest_plasma_frequency_eV": 4.28, "highest_plasma_frequency_eV": 5.19, "resistivity_times_mean_free_path_along_best_axis_1e-16_ohm_m2": 8.92, "resistivity_times_mean_free_path_along_worst_axis_1e-16_ohm_m2": 13.9}, "ground_state": {"method": "r²SCAN", "program": "dft", "energy_above_hull_meV_per_atom": 5, "magnetic_order": "none"}, "notes_on_the_results": {"notes": ["The plasma frequency is 5.19 eV in the ab plane and 4.28 along c, with a root mean square of 4.90. On their own k-mesh, these sums have 0.74 states per eV and atom at the Fermi level.", "The resistivity times λ is 8.92 × 10⁻¹⁶ Ω m² in the ab plane and 13.9 along c, with a harmonic mean of 10.1."]}, "run_times": {"this_property": ["r²SCAN single point with band energies (12 atoms, 256 k-points, bands at 50 k-points): 30 s on 4 vCPUs (Intel Xeon).", "r²SCAN single point with band energies, 16 runs (12 atoms, 256 k-points): from 14 s (bands at 126 k-points) to 52 s (bands at 320 k-points) on 16 vCPUs (Intel Xeon), summing to 8.0 min.", "BoltzTraP2, band interpolation and Boltzmann transport, 5 runs (12 atoms, 10 bands): from 5 s (50 irreducible k-points) to 22 s (1,734 irreducible k-points) on 4 vCPUs (AMD EPYC), summing to 47 s.", "BoltzTraP2, band interpolation and Boltzmann transport (12 atoms, 10 bands, 4,608 irreducible k-points): 98 s on 32 vCPUs (AMD EPYC).", "Together these used 3.1 vCPU-hours."]}}